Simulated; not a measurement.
{"formula": "Ce3CuSiS7", "space_group": "P6_3", "property": "lattice thermal conductivity", "of": {"temperature_K": 600}, "method": {"name": "the phonons' Boltzmann equation with three-phonon, four-phonon and isotope scattering but none by spins, and wave-like tunnelling between branches, on forces from r²SCAN", "program": "The DFT code, phono3py 4.13 and FourPhonon 1.3, with our own scripts for the force constants", "known_error": "In our test of r²SCAN near 300 K on 7 crystals with such strongly damped phonons, it was typically a factor of 1.4 from the measured value, and mostly too low. None of those was a metal or a magnet, or held hydrogen."}, "notes": ["The crystal is taken as perfectly ordered, and any mixing of its elements on one kind of site, as in a solid solution, would usually lower the conductivity, and greatly if their masses differ widely.", "The conductivity is a mean over directions, for the perfect lattice as it is at 0 K, whether or not that survives to this temperature.", "The force constants were fitted to the forces in 58 randomly displaced supercells, with Born charges found by perturbation theory with PBEsol+U, on the crystal as relaxed in that, with a U of 4 eV on Ce.", "The forces are those of the ferromagnetic state that was calculated, at 0 K. Heat that the spins carry is left out, and so is their scattering of phonons. That scattering would lower the lattice's part, above all where the spins are disordered. In our test at 300 K, MnF₂, MnO and MnTe, and NiO and Fe₂O₃ with a U, came out at 0.7 to 1.4 times their measured conductivities, but Cr₂O₃ at 3.4 times.", "The strongest bonds set the cubic forces' share, which says little of a loosely held atom.", "The carriers' medians are weighted by the heat that each mode carries, and that of the free path needn't be the product of the other two. These medians follow whichever modes still carry the heat, so more scattering can raise them.", "Branches are counted from the lowest at each wavevector.", "The phonons' mesh has 275 wavevectors, and a listed mode's share of the heat is that of all its equivalent wavevectors together. The modes nearest Γ also stand for the longer waves that the mesh misses, so their shares, and those of the lowest frequencies, depend on the mesh.", "Tunnelling between branches is in the conductivity, and is left out of the shares of the heat and of the medians.", "An element's sites are numbered in the order in which the structure lists them.", "The heat capacity and the diffusivity too are the vibrations' alone.", "Wavevectors q are in the reciprocal axes of the conventional cell.", "The remaining notes are on the crystal's structure and ground state.", "r²SCAN leaves the 4f electron of trivalent Ce at the Fermi level, which can make an insulator a metal. A partly filled 4f shell has several states in r²SCAN, and a calculation can end in one that is up to 0.1 eV per atom above the lowest.", "r²SCAN can choose the wrong magnetic order, or give one to a crystal that really has none."], "caution": "Some of these results are doubtful; see the notes after them.", "values": {"conductivity_W_per_m_K": 1.2, "conductivity_by_axis_W_per_m_K": {"a": 1.1, "b": 1.1, "c": 1.5}, "isotopically_pure_conductivity_W_per_m_K": 1.2, "conductivity_in_100_nm_grains_W_per_m_K": 0.96, "conductivity_by_axis_within_one_100_nm_grain_W_per_m_K": {"a": 0.86, "b": 0.86, "c": 1.1}, "frequency_below_which_heat_is_carried_in_100_nm_grains_cm-1": {"50%": 42, "90%": 111}, "percent_of_heat_by_the_lowest_three_branches_in_100_nm_grains": 75, "lattice_thermal_diffusivity_mm2_per_s": 0.67, "isochoric_heat_capacity_MJ_per_m3_K": 1.82, "heat_carriers": {"median_free_path_nm": 31, "median_speed_km_per_s": 2.5, "median_lifetime_ps": 7.8, "percent_of_heat_capacity_that_carries_half_the_heat": 0.33}, "frequency_below_which_heat_is_carried_cm-1": {"50%": 37, "90%": 97}, "percent_of_heat_by_frequency_cm-1": {"0 to 20": 5, "20 to 40": 49, "40 to 60": 26, "60 to 80": 8, "80 to 100": 2, "100 to 120": 3, "120 to 140": 1, "over 140": 5}, "percent_of_heat_by_branch": {"1": 27, "2": 30, "3": 24, "4": 3, "5": 2, "6": 1, "7 to 72": 13}, "modes_that_carry_the_most_heat": [{"branch": 3, "at": "q = (1/5, 0, 1/11)", "equivalent_wavevectors": 12, "frequency_cm-1": 44, "speed_km_per_s": 4.3, "lifetime_ps": 7.8, "percent_of_heat": 7.8}, {"branch": 3, "at": "q = (1/5, 0, 0)", "equivalent_wavevectors": 6, "frequency_cm-1": 37, "speed_km_per_s": 4.5, "lifetime_ps": 11, "percent_of_heat": 7.3}, {"branch": 2, "at": "q = (1/5, 0, 1/11)", "equivalent_wavevectors": 12, "frequency_cm-1": 26, "speed_km_per_s": 2.6, "lifetime_ps": 18, "percent_of_heat": 6.5}, {"branch": 2, "at": "q = (1/5, 0, 0)", "equivalent_wavevectors": 6, "frequency_cm-1": 22, "speed_km_per_s": 2.7, "lifetime_ps": 26, "percent_of_heat": 6.3}, {"branch": 1, "at": "q = (1/5, 0, 1/11)", "equivalent_wavevectors": 12, "frequency_cm-1": 24, "speed_km_per_s": 2.5, "lifetime_ps": 17, "percent_of_heat": 5.7}, {"branch": 1, "at": "q = (1/5, 0, 0)", "equivalent_wavevectors": 6, "frequency_cm-1": 20, "speed_km_per_s": 2.7, "lifetime_ps": 23, "percent_of_heat": 5.7}, {"branch": 3, "at": "q = (0, 0, 1/11)", "equivalent_wavevectors": 2, "frequency_cm-1": 25, "speed_km_per_s": 4.6, "lifetime_ps": 31, "percent_of_heat": 5.0}, {"branch": 2, "at": "q = (0, 0, 1/11)", "equivalent_wavevectors": 2, "frequency_cm-1": 14, "speed_km_per_s": 2.7, "lifetime_ps": 49, "percent_of_heat": 2.6}], "heat_capacity_weighted_anharmonic_linewidth_percent_of_frequency": 4.2, "that_linewidth_without_four_phonon_scattering_percent": 2.6, "cubic_forces_at_classical_thermal_displacements_percent_of_harmonic": 25, "four_phonon_percent_of_heat_carrying_phonons_scattering": 8, "tunnelling_percent_of_conductivity": 18}, "structure": {"cell": {"a": 10.251, "c": 5.823}, "sites": [["Ce", "6c", 0.1257, 0.3571, 0], ["Cu", "2a", 0, 0, 0.4729], ["Si", "2b", "1/3", "2/3", 0.5864], ["S", "2b", "1/3", "2/3", 0.2248], ["S", "6c", 0.0865, 0.2483, 0.4834], ["S", "6c", 0.1137, 0.5879, 0.7256]], "relaxed_in": "r²SCAN", "starting_structure": "a calculated one from the Materials Project"}, "ground_state": {"method": "r²SCAN", "program": "dft", "energy_above_hull_meV_per_atom": 0, "magnetic_order": "ferromagnetic", "kind_of_order_is_decided_in_this_method": false}, "notes_on_the_results": {"notes": ["The conductivity would be 9% higher without four-phonon scattering, and unchanged in the relaxation-time approximation.", "Our own correction for the longest sound waves, which phono3py's mesh samples poorly, gives 15% of the conductivity.", "The grains' walls are taken to scatter every phonon. The conductivity in grains includes 0.22 W/(m K) of tunnelling, which was calculated again with the walls' scattering added to the modes' widths. The values by axis within one grain include tunnelling.", "Tunnelling isn't calculated again for the mean values without four-phonon scattering and with one isotope of each element, but is held at 0.22 W/(m K).", "By the fitted force constants, the lowest optical mode at Γ is 53 cm⁻¹, moving the atoms mostly perpendicular to c, with 81% of its kinetic energy on Ce and 14% on S (10% on S2); and the lowest mode of the waves that double the cell, at M, is 43 cm⁻¹, moving the atoms mostly perpendicular to c, with 66% of its kinetic energy on Ce, 22% on S (13% on S2) and 10% on Cu. A mode can be low because its atoms are heavy, so these shares needn't show which atom is held most loosely.", "At 600 K its phonons are strongly damped. Heat then also shifts their frequencies, which is left out, and can change the value by a third or more.", "The fitted force constants give no imaginary phonon.", "Its stability wasn't tested further by a spectrum from frozen waves.", "The remaining notes are on the crystal's structure and ground state.", "The magnetic order is undecided, since the runs disagree on how the lowest states rank.", "The magnetic order is in doubt, since the runs that ranked the orders may have filled the orbitals differently.", "Beside the open 4f shell of trivalent Ce, the gap in r²SCAN usually opens at the 4f levels, and one of this size was typically a third of HSE06's in our tests."]}, "run_times": {"this_property": ["Drawing of randomly displaced supercells: 2 s on 4 vCPUs (AMD EPYC).", "r²SCAN single point, 62 runs (spin-polarised): from 3.0 min (72 atoms, 3 k-points) to 37 min (120 atoms, 12 k-points) on 16 vCPUs, summing to 9.8 h.", "PBEsol+U single point, 4 runs (24 atoms, spin-polarised): from 59 s (16 k-points, light settings) to 7.4 min (36 k-points) on 4 vCPUs (AMD EPYC), summing to 12 min.", "PBEsol+U single point (24 atoms, 112 k-points, spin-polarised): 2.4 min on 16 vCPUs (AMD EPYC).", "PBEsol+U search for the lowest filling of the orbitals, 2 runs (24 atoms, 12 k-points, spin-polarised, light settings): 76 s to 2.1 min each on 4 vCPUs (AMD EPYC).", "PBEsol+U relaxation (24 atoms, 36 k-points, spin-polarised, 7 steps): 3.8 min on 16 vCPUs (AMD EPYC).", "PBEsol+U single point with band energies, 3 runs (24 atoms, 112 k-points, spin-polarised): from 90 s (bands at 14 k-points) to 1.9 min (bands at 37 k-points) on 16 vCPUs (AMD EPYC), summing to 5.0 min.", "PBEsol+U DFPT permittivity and Born charges with their ground state (24 atoms, 45 k-points, 288-point k-mesh for the field's response in a reduced basis, spin-polarised): 8.9 min on 32 vCPUs (AMD EPYC).", "phono3py and FourPhonon, phonon Boltzmann transport with three-phonon scattering and randomly sampled four-phonon processes, after a fit of force constants to given forces (24 atoms, 275 three-phonon q-points): 5.0 min on 16 vCPUs (AMD EPYC).", "Together these used 167 vCPU-hours."]}}